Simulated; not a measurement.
{"formula": "MnGaGe", "space_group": "P4/nmm", "property": "phonon spectrum", "method": {"name": "harmonic phonons by finite displacements in r²SCAN", "program": "The DFT code for the forces and phonopy 4.13 for the interpolation, with our own scripts for the force constants and sums", "known_error": "In our tests on crystals that r²SCAN makes magnetic metals, the highest optical frequency at Γ, without any longitudinal shift, was typically 4% from the measured one and at worst 19% (12 crystals), but it gave a stable ferromagnet (hcp Co) a large imaginary mode in two programs."}, "notes": ["The force constants are from frozen waves at 6 distinct wavevectors, on a superlattice that is at least 8 Å across.", "The electrons are smeared by 0.15 eV, which weakens any anomaly that comes from the Fermi surface.", "On a superlattice under 10 Å across the displacements may be off by 5% or more, since it has few of the long waves on which they rest.", "The sums over the modes are given whether or not the crystal survives to each temperature, and leave out anharmonicity, thermal expansion, the electrons' part and the spins' part.", "The k-points can move a metal's low modes far: in our tests a denser mesh raised one by half in one metal, and made a large imaginary one real in another.", "An instability that the Fermi surface causes between the calculated wavevectors could be missed, as could a weak one to a uniform strain.", "The Debye temperature is that of a Debye spectrum with the same mean frequency, and can lie far from the usual one, which rests on the sound waves.", "The dispersion's lines are in the reciprocal axes of the conventional cell, and run from Γ up to the wave that doubles the primitive cell. A point with * is interpolated, which is least sure for the lowest branches, and can make a real mode imaginary. On a superlattice under 10 Å across, a low mode with * can be off by half or more, as one was in our test of HfVGe.", "The remaining notes are on the crystal's structure and ground state.", "r²SCAN can give a metal moments that are too large, or that the real one lacks, and can choose the wrong order.", "r²SCAN's large moments on Mn made several metals' volumes over 5% too large in our tests."], "structure": {"origin_choice": 2, "cell": {"a": 4.055, "c": 5.904}, "sites": [["Mn", "2a", 0.75, 0.25, 0], ["Ga", "2c", 0.25, 0.25, 0.2995], ["Ge", "2c", 0.25, 0.25, 0.7227]], "relaxed_in": "r²SCAN", "starting_structure": "a calculated one from the Materials Project"}, "values": {"has_imaginary_modes": false, "highest_frequency_cm-1": 281, "optical_frequencies_at_gamma_cm-1": [87, 87, 103, 103, 133, 135, 135, 155, 181, 181, 222, 238, 238, 238, 249], "frequencies_at_zone_boundary_cm-1": {"Z": [57, 57, 79, 79, 81, 81, 124, 141, 141, 142, 154, 155, 177, 177, 233, 240, 240, 281], "M": [81, 81, 100, 100, 103, 103, 124, 124, 142, 142, 158, 158, 184, 184, 219, 219, 273, 273], "X": [87, 87, 103, 103, 119, 119, 126, 126, 140, 140, 159, 159, 213, 213, 213, 213, 250, 250], "A": [90, 90, 96, 96, 107, 107, 110, 110, 140, 140, 163, 163, 224, 224, 232, 232, 250, 250], "R": [92, 92, 99, 99, 109, 109, 127, 127, 146, 146, 192, 192, 207, 207, 211, 211, 250, 250]}, "dispersion_cm-1": {"(ζ, 0, 0)": {"ζ = 0": [0, 0, 0, 87, 87, 103, 103, 133, 135, 135, 155, 181, 181, 222, 238, 238, 238, 249], "ζ = 1/8*": [27, 29, 39, 91, 93, 103, 107, 129, 134, 136, 162, 180, 183, 216, 237, 237, 240, 250], "ζ = 1/4*": [52, 58, 75, 97, 105, 107, 119, 127, 128, 136, 165, 185, 191, 202, 232, 232, 244, 250], "ζ = 3/8*": [73, 83, 95, 107, 115, 116, 118, 132, 132, 133, 158, 181, 200, 201, 224, 224, 248, 251], "ζ = 1/2": [87, 87, 103, 103, 119, 119, 126, 126, 140, 140, 159, 159, 213, 213, 213, 213, 250, 250]}, "(ζ, ζ, 0)": {"ζ = 0": [0, 0, 0, 87, 87, 103, 103, 133, 135, 135, 155, 181, 181, 222, 238, 238, 238, 249], "ζ = 1/8*": [29, 40, 59, 94, 97, 107, 109, 128, 128, 139, 166, 182, 182, 213, 229, 237, 242, 252], "ζ = 1/4*": [55, 71, 100, 103, 106, 117, 120, 122, 124, 138, 164, 184, 198, 198, 206, 229, 254, 261], "ζ = 3/8*": [76, 84, 98, 104, 105, 109, 126, 128, 132, 146, 151, 177, 185, 187, 213, 221, 268, 270], "ζ = 1/2": [81, 81, 100, 100, 103, 103, 124, 124, 142, 142, 158, 158, 184, 184, 219, 219, 273, 273]}, "(0, 0, ζ)": {"ζ = 0": [0, 0, 0, 87, 87, 103, 103, 133, 135, 135, 155, 181, 181, 222, 238, 238, 238, 249], "ζ = 1/8*": [19, 19, 36, 87, 87, 100, 100, 135, 137, 137, 155, 180, 180, 213, 234, 239, 239, 259], "ζ = 1/4*": [37, 37, 71, 85, 85, 92, 92, 139, 139, 140, 155, 179, 179, 193, 233, 239, 239, 271], "ζ = 3/8*": [51, 51, 82, 82, 84, 84, 103, 141, 141, 144, 155, 169, 178, 178, 233, 240, 240, 278], "ζ = 1/2": [57, 57, 79, 79, 81, 81, 124, 141, 141, 142, 154, 155, 177, 177, 233, 240, 240, 281]}}, "density_of_states": {"bin_width_cm-1": 20, "percent_of_modes": [0, 1, 2, 4, 14, 17, 14, 5, 6, 9, 9, 8, 8, 3, 0]}, "mean_frequency_cm-1": 154, "mean_frequency_by_element_cm-1": {"Mn": 177, "Ga": 134, "Ge": 152}, "debye_temperature_of_the_mean_frequency_K": 296, "widest_gap_cm-1": 0, "zero_point_energy_meV_per_atom": 28.7, "vibrational_free_energy_meV_per_atom": {"50 K": 28, "100 K": 24, "200 K": 4, "298 K": -27, "600 K": -166, "1000 K": -410}, "vibrational_entropy_J_per_K_mol_atoms": {"50 K": 3.4, "100 K": 12.0, "200 K": 25.8, "298 K": 35.0, "600 K": 51.9, "1000 K": 64.6}, "isochoric_heat_capacity_J_per_K_mol_atoms": {"50 K": 7.8, "100 K": 16.7, "200 K": 22.3, "298 K": 23.7, "600 K": 24.6, "1000 K": 24.8}, "isochoric_specific_heat_at_298_K_J_per_g_K": 0.36, "mean_on_site_force_constant_N_per_m": {"Mn": 111, "Ga": 86, "Ge": 113}, "rms_displacement_along_one_axis_at_298_K_Å": {"Mn": 0.088, "Ga": 0.098, "Ge": 0.089}, "rms_displacement_along_one_axis_at_0_K_Å": {"Mn": 0.045, "Ga": 0.046, "Ge": 0.043}, "rms_displacement_by_axis_at_298_K_Å": {"Mn": {"c": 0.086, "perpendicular to c": 0.089}, "Ga": {"c": 0.081, "perpendicular to c": 0.106}, "Ge": {"c": 0.078, "perpendicular to c": 0.093}}}, "ground_state": {"method": "r²SCAN", "program": "dft", "energy_above_hull_meV_per_atom": 41, "magnetic_order": "antiferromagnetic"}, "notes_on_the_results": {"notes": ["The zone's boundary is listed only where a wave doubles the cell. The softest mode there has 42% of its kinetic energy on Ga, 34% on Ge and 24% on Mn, and moves the atoms mostly perpendicular to c. Ga moves furthest.", "The spectrum has no gap wider than 6 cm⁻¹.", "The forces are those of its calculated antiferromagnetic order at 0 K."]}, "run_times": {"this_property": ["r²SCAN single point (6 atoms, 864 k-points, spin-polarised): 60 s on 4 vCPUs (AMD EPYC).", "r²SCAN single point, 19 runs (spin-polarised): from 46 s (6 atoms, 864 k-points) to 3.9 min (12 atoms, 432 k-points) on 16 vCPUs, summing to 42 min.", "phonopy, phonon spectrum and thermal properties from given force constants (6 atoms): 2 s on 4 vCPUs (AMD EPYC).", "phonopy, phonon density of states from given force constants (6 atoms): 1 s on 4 vCPUs (AMD EPYC).", "phonopy, phonon dispersion from given force constants (6 atoms): 1 s on 4 vCPUs (AMD EPYC).", "Together these used 11 vCPU-hours."]}}